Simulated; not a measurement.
{"formula": "SrGa12O19", "space_group": "P6_3/mmc", "property": "phonon spectrum", "method": {"name": "harmonic phonons by finite displacements in r²SCAN", "program": "Our DFT code for the forces and phonopy 4.13 for the interpolation, with our own scripts for the force constants and sums", "known_error": "In our tests of r²SCAN, 11 of 136 crystals with a measured structure had an imaginary mode, and in 7 crystals whose lowest mode was at 20i to 73i cm⁻¹, VASP's lay within 9 cm⁻¹ of it."}, "notes": ["The force constants are from frozen waves at 4 distinct wavevectors, on a superlattice that is at least 11 Å across.", "The LO–TO splitting is from Born charges and ε∞ found by perturbation theory in our DFT code with r²SCAN.", "The zone's boundary is listed only where a wave doubles the cell.", "The dispersion's lines are in the reciprocal axes of the conventional cell, and run from Γ up to the wave that doubles the primitive cell. A point with * is interpolated, which is least sure for the lowest branches, and can make a real mode imaginary. At ζ = 0 the longitudinal modes have their shift for that direction. A mode with * that lies below the lowest calculated one may be the interpolation's own error. Only the lowest and the highest modes are listed, and … stands for the rest.", "A negative frequency is an imaginary one.", "The remaining notes are on the crystal's structure and ground state.", "The gap in r²SCAN is typically 20 to 30% too narrow, by our tests."], "caution": "Some of these results are doubtful; see the notes after them.", "structure": {"cell": {"a": 5.799, "c": 22.778}, "sites": [["Sr", "2c", "1/3", "2/3", 0.25], ["Ga", "2a", 0, 0, 0], ["Ga", "2b", 0, 0, 0.25], ["Ga", "4f", "1/3", "2/3", 0.5273], ["Ga", "4f", "1/3", "2/3", 0.69], ["Ga", "12k", 0.1681, 0.3362, 0.1095], ["O", "4e", 0, 0, 0.1501], ["O", "4f", "1/3", "2/3", 0.0553], ["O", "6h", 0.8177, 0.6354, 0.25], ["O", "12k", 0.1554, 0.3108, 0.5526], ["O", "12k", 0.4955, 0.991, 0.1502]], "relaxed_in": "r²SCAN", "starting_structure": "a calculated one from the Materials Cloud three-dimensional crystals database, as copied in the data set Massive Atomic Diversity"}, "values": {"has_imaginary_modes": true, "most_imaginary_frequency_cm-1": -54, "most_imaginary_at": "M", "highest_frequency_cm-1": 784, "optical_frequencies_at_gamma_cm-1": [-44, 14, 45, 45, 53, 53, 83, 83, 84, 84, 89, 89, 93, 98, 99, 110, 117, 117, 122, 124, 125, 128, 128, 145, 154, 154, 158, 158, 162, 162, 162, 162, 162, 162, 164, 164, 166, 166, 181, 181, 181, 181, 184, 195, 200, 206, 206, 207, 207, 207, 209, 209, 217, 217, 217, 217, 234, 234, 240, 240, 250, 250, 251, 255, 255, 279, 279, 288, 288, 290, 290, 290, 290, 290, 292, 292, 295, 295, 301, 301, 303, 303, 309, 309, 318, 318, 320, 323, 323, 327, 333, 336, 337, 337, 339, 339, 348, 348, 354, 354, 360, 364, 392, 392, 395, 395, 420, 422, 422, 423, 423, 426, 427, 437, 442, 442, 447, 447, 474, 474, 476, 476, 484, 487, 487, 488, 488, 494, 495, 501, 501, 502, 502, 505, 505, 506, 506, 515, 541, 553, 553, 553, 554, 554, 554, 557, 560, 580, 580, 581, 581, 583, 583, 586, 586, 586, 586, 589, 589, 604, 604, 606, 606, 629, 629, 629, 629, 632, 662, 662, 667, 667, 667, 667, 669, 669, 669, 669, 705, 715, 716, 730, 730, 740, 740, 748, 753, 771, 771], "frequencies_at_zone_boundary_cm-1": {"M": [-54, -48, 71, 72, 98, 98, 102, 103, 107, 110, 112, 113, 115, 123, 125, 128, 130, 131, 132, 133, 134, 136, 139, 142, 146, 148, 153, 156, 157, 160, 164, 165, 168, 172, 185, 190, 191, 194, 194, 196, 198, 203, 205, 206, 207, 209, 210, 214, 217, 220, 225, 226, 232, 232, 234, 237, 237, 238, 240, 243, 246, 248, 248, 249, 252, 256, 260, 262, 263, 264, 269, 272, 274, 277, 280, 284, 285, 289, 293, 293, 294, 297, 298, 299, 305, 306, 308, 309, 311, 317, 319, 321, 324, 324, 340, 342, 351, 353, 354, 360, 362, 364, 379, 385, 387, 389, 391, 393, 394, 394, 399, 411, 416, 421, 425, 426, 429, 440, 446, 450, 450, 455, 456, 456, 456, 467, 467, 476, 482, 487, 499, 501, 501, 506, 506, 508, 508, 510, 512, 524, 547, 551, 561, 565, 569, 569, 571, 572, 572, 572, 575, 576, 581, 581, 591, 592, 593, 593, 599, 600, 628, 628, 632, 637, 637, 638, 643, 644, 645, 645, 646, 647, 658, 660, 666, 669, 679, 683, 684, 685, 700, 701, 709, 710, 722, 724, 728, 732, 737, 741, 783, 784], "L": [-51, -51, 72, 72, 98, 98, 103, 103, 108, 108, 113, 113, 118, 118, 129, 129, 129, 129, 133, 133, 137, 137, 139, 139, 148, 148, 152, 152, 162, 162, 163, 163, 170, 170, 188, 188, 192, 192, 193, 193, 203, 203, 206, 206, 207, 207, 211, 211, 219, 219, 226, 226, 232, 232, 234, 234, 240, 240, 245, 245, 247, 247, 249, 249, 251, 251, 261, 261, 263, 263, 271, 271, 279, 279, 282, 282, 284, 284, 291, 291, 297, 297, 299, 299, 306, 306, 310, 310, 313, 313, 320, 320, 324, 324, 341, 341, 353, 353, 356, 356, 363, 363, 383, 383, 385, 385, 392, 392, 394, 394, 406, 406, 419, 419, 423, 423, 434, 434, 447, 447, 454, 454, 456, 456, 467, 467, 467, 467, 482, 482, 500, 500, 506, 506, 507, 507, 511, 511, 515, 515, 550, 550, 563, 563, 569, 569, 571, 571, 572, 572, 576, 576, 581, 581, 592, 592, 593, 593, 599, 599, 628, 628, 634, 634, 637, 637, 644, 644, 646, 646, 646, 646, 659, 659, 667, 667, 682, 682, 684, 684, 701, 701, 709, 709, 723, 723, 729, 729, 739, 739, 784, 784], "A": [25, 25, 25, 25, 25, 25, 52, 52, 70, 70, 70, 70, 88, 88, 88, 88, 99, 99, 123, 123, 123, 123, 125, 125, 132, 132, 158, 158, 158, 158, 160, 160, 160, 160, 160, 160, 162, 162, 165, 165, 165, 165, 181, 181, 181, 181, 198, 198, 207, 207, 207, 207, 207, 207, 218, 218, 218, 218, 236, 236, 236, 236, 236, 236, 253, 253, 253, 253, 284, 284, 284, 284, 288, 288, 292, 292, 292, 292, 297, 297, 298, 298, 298, 298, 312, 312, 312, 312, 317, 317, 330, 330, 332, 332, 332, 332, 337, 337, 352, 352, 352, 352, 358, 358, 394, 394, 394, 394, 421, 421, 422, 422, 422, 422, 427, 427, 444, 444, 444, 444, 475, 475, 475, 475, 487, 487, 487, 487, 487, 487, 501, 501, 502, 502, 502, 502, 505, 505, 505, 505, 541, 541, 553, 553, 554, 554, 554, 554, 559, 559, 581, 581, 581, 581, 584, 584, 584, 584, 588, 588, 588, 588, 605, 605, 605, 605, 629, 629, 629, 629, 662, 662, 667, 667, 667, 667, 669, 669, 669, 669, 705, 705, 716, 716, 730, 730, 740, 740, 752, 752, 771, 771]}, "dispersion_cm-1": {"(ζ, 0, 0)": {"ζ = 0": [-44, 0, 0, 0, 14, 45, 45, 53, 53, 83, 84, 84, 89, 89, 91, 93, 98, 99, 110, 117, 117, "…", 740, 740, 748, 753, 771, 771], "ζ = 1/4*": [-51, -44, 53, 58, 67, 76, 83, 86, 93, 96, 97, 100, 102, 114, 120, "…", 740, 742, 743, 777, 778], "ζ = 1/2": [-54, -48, 71, 72, 98, 98, 102, 103, 107, 110, 112, 113, 115, 123, 125, "…", 732, 737, 741, 783, 784]}, "(ζ, ζ, 0)": {"ζ = 0": [-44, 0, 0, 0, 14, 45, 45, 53, 53, 83, 84, 84, 89, 89, 91, 93, 98, 99, 110, 117, 117, "…", 740, 740, 748, 753, 771, 771], "ζ = 1/3*": [-55, -47, 85, 91, 91, 91, 100, 100, 120, 122, 122, 122, 129, 129, 132, 132, 140, 141, 145, 145, 149, "…", 725, 725, 726, 726, 732, 734, 783, 783], "ζ = 1/2": [-54, -48, 71, 72, 98, 98, 102, 103, 107, 110, 112, 113, 115, 123, 125, "…", 732, 737, 741, 783, 784]}, "(0, 0, ζ)": {"ζ = 0": [0, 0, 0, 14, 33, 45, 45, 53, 53, 83, 83, 84, 84, 89, 89, 93, 98, 99, 110, 117, 117, 124, 125, "…", 740, 740, 752, 753, 771, 771], "ζ = 1/4*": [13, 13, 18, 25, 32, 37, 37, 61, 61, 76, 78, 78, 87, 87, 89, 89, 98, 99, 119, 119, 122, 125, "…", 730, 740, 740, 753, 753, 771, 771], "ζ = 1/2": [25, 25, 25, 25, 25, 25, 52, 52, 70, 70, 70, 70, 88, 88, 88, 88, 99, 99, 123, 123, 123, 123, 125, 125, 132, 132, 158, 158, 158, 158, 160, 160, 160, 160, 160, 160, 162, 162, 165, 165, 165, 165, 181, 181, 181, 181, "…", 716, 716, 730, 730, 740, 740, 753, 753, 771, 771]}}, "density_of_states": {"bin_width_cm-1": 40, "percent_of_modes": [0, 1, 5, 9, 7, 8, 6, 10, 6, 4, 5, 6, 5, 4, 7, 5, 5, 3, 3, 1], "percent_imaginary": 1.0}, "mean_frequency_cm-1": null, "zero_point_energy_meV_per_atom": null, "vibrational_entropy_J_per_K_mol_atoms": null, "isochoric_heat_capacity_J_per_K_mol_atoms": null}, "ground_state": {"method": "r²SCAN", "program": "our DFT code", "energy_above_hull_meV_per_atom": 0, "magnetic_order": "none"}, "notes_on_the_results": {"notes": ["There are imaginary modes at 3 of the 4 wavevectors that were calculated. The lowest calculated mode is 54i cm⁻¹ at M. It has 98% of its kinetic energy on Ga, and moves the atoms mostly along c. Ga moves furthest. So the crystal would distort at 0 K, unless zero-point motion prevents it. Heat can make such a structure stable, which harmonic phonons can't show.", "The optical frequencies at Γ are without the shift of the longitudinal modes, which takes none above the highest.", "The sums over the modes don't count as values, since they need every mode to be real. With every imaginary mode, which is 1.0% of all, taken as a real one of the same size, the sums over the zone give a mean frequency of 377 cm⁻¹, a zero-point energy of 70.2 meV per atom, and at 298 K an entropy of 17.9 and a heat capacity of 18.6 J/(K·mol of atoms). The lowest gap in the spectrum runs from 753 to 771 cm⁻¹."]}, "run_times": {"this_property": ["Our DFT code, r²SCAN single point, 101 runs: from 35 s (64 atoms, 72 k-points) to 3.7 min (128 atoms, 36 k-points) on 16 vCPUs (AMD EPYC), summing to 4.3 h.", "Our DFT code, r²SCAN DFPT permittivity and Born charges with their ground state (64 atoms, 50 k-points, further k-points of its own for the field's response): 1.7 min on 16 vCPUs (AMD EPYC).", "phonopy, phonon spectrum and thermal properties from given force constants (64 atoms): 14 s on 4 vCPUs (AMD EPYC).", "phonopy, phonon density of states from given force constants (64 atoms): 4 s on 4 vCPUs (AMD EPYC).", "phonopy, phonon dispersion from given force constants (64 atoms): 4 s on 4 vCPUs (AMD EPYC).", "Together these used 70 vCPU-hours."]}}